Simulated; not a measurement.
{"formula": "InCr(BF4)F2", "space_group": "P1", "property": "dielectric response", "method": {"name": "r²SCAN+U (U = 1 eV on Cr) finite displacements for the vibrations and the Born charges, by forces and Berry phases, and HSE06 perturbation theory for the electronic permittivity, at 0 K, in its magnetic order", "program": "dft", "known_error": "In our tests of this method on magnetic insulators in which HSE06 gave a value, most of them with a U, the electronic permittivity was typically 5% from the measured one (12 crystals, whose mean errors reached 10%), and the static one typically 7% (15, many measured at room temperature, whose mean errors reached 21%)."}, "notes": ["Perturbation theory here doesn't take r²SCAN with spin, so the electronic permittivity is HSE06's, on the same structure.", "The indices and the reflectance, at normal incidence, hold well below the gap and above the vibrations, and the polarisability is by Clausius and Mossotti's relation. A single permittivity is a mean over directions, and the single index and the reflectance follow from the mean electronic permittivity. The principal indices are listed lowest first, and the birefringence is their spread.", "Tensors have x along a and y in the plane of a and b, and a Born tensor is that of the atom at its site's listed position, with a row for each direction of the field. An element's sites are numbered in the structure's order.", "The listed frequencies are harmonic, at Γ and transverse, with each degenerate set given once. Stability away from Γ wasn't calculated.", "The static permittivity is for a cell that keeps its shape, so it leaves out any part from a piezoelectric strain.", "The remaining notes are on the crystal's structure and ground state.", "In our tests on five chlorides and bromides, the gap in r²SCAN with a U was up to 1.5 eV too narrow. We have tested no fluoride, whose gap may be several eV too narrow.", "r²SCAN+U can choose the wrong magnetic order, or give one to a crystal that really has none."], "caution": "The crystal's structure or ground state is in some doubt; see the notes after the results.", "structure": {"cell": {"a": 4.822, "b": 5.489, "c": 5.922, "alpha": 96.1, "beta": 100.01, "gamma": 104.5}, "sites": [["In", "1a", 0, 0, 0], ["Cr", "1a", 0.2692, 0.7944, 0.6004], ["B", "1a", 0.6797, 0.3293, 0.461], ["F", "1a", 0.0164, 0.8353, 0.3279], ["F", "1a", 0.459, 0.4487, 0.4368], ["F", "1a", 0.5255, 0.7656, 0.8785], ["F", "1a", 0.5902, 0.1038, 0.5623], ["F", "1a", 0.7515, 0.2659, 0.2523], ["F", "1a", 0.9331, 0.4835, 0.6244]], "relaxed_in": "r²SCAN+U (U = 1 eV on Cr)", "starting_structure": "a calculated one from the Alexandria database"}, "values": {"static_permittivity": 5.58, "electronic_permittivity": 2.42, "ionic_permittivity": 3.17, "refractive_index": 1.55, "principal_refractive_indices": [1.475, 1.547, 1.636], "birefringence": 0.161, "reflectance_below_the_gap": 0.047, "electronic_polarisability_Å3_per_formula_unit": 11.3, "static_permittivity_tensor": [[6.37, -0.62, -0.86], [-0.62, 4.49, 0.75], [-0.86, 0.75, 5.89]], "electronic_permittivity_tensor": [[2.46, -0.06, -0.12], [-0.06, 2.19, 0.06], [-0.12, 0.06, 2.59]], "born_charges_e": [{"site": "In", "mean": 1.71, "tensor": [[1.98, 0.41, 0.15], [0.11, 1.16, -0.18], [0.07, -0.37, 2.0]]}, {"site": "Cr", "mean": 2.24, "tensor": [[2.14, 0, 0.43], [0.11, 2.02, -0.12], [0.59, -0.07, 2.56]]}, {"site": "B", "mean": 2.7, "tensor": [[2.57, 0.16, -0.16], [0.09, 2.71, 0.33], [-0.01, -0.12, 2.83]]}, {"site": "F1", "mean": -1.24, "tensor": [[-0.6, -0.01, -0.19], [0.04, -0.79, 0.61], [-0.43, 0.89, -2.33]]}, {"site": "F2", "mean": -1.01, "tensor": [[-1.33, 0.47, 0.02], [0.44, -0.98, -0.18], [0.03, -0.17, -0.73]]}, {"site": "F3", "mean": -1.21, "tensor": [[-1.91, -0.33, -0.73], [-0.16, -0.69, -0.01], [-0.55, -0.05, -1.01]]}, {"site": "F4", "mean": -1.06, "tensor": [[-0.85, -0.53, 0.08], [-0.29, -1.48, 0.4], [0.11, 0.6, -0.85]]}, {"site": "F5", "mean": -1.1, "tensor": [[-1.14, 0.15, 0.66], [0.23, -0.66, -0.41], [0.61, -0.26, -1.52]]}, {"site": "F6", "mean": -1.03, "tensor": [[-0.86, -0.33, -0.26], [-0.57, -1.29, -0.44], [-0.42, -0.45, -0.94]]}], "infrared_active_frequencies_cm-1": [54, 63, 81, 85, 91, 104, 121, 126, 147, 170, 233, 251, 319, 335, 374, 461, 495, 511, 522, 547, 773, 910, 1026, 1134], "permittivity_that_each_adds": [0.06, 0.17, 0.34, 0.17, 0.04, 0.27, 0.26, 0.28, 0.02, 0.33, 0.19, 0.21, 0.16, 0.03, 0.02, 0.04, 0.02, 0.24, 0.01, 0.01, 0.01, 0.13, 0.08, 0.08], "other_optical_frequencies_cm-1": [], "highest_polar_longitudinal_frequency_cm-1": 1189}, "ground_state": {"method": "r²SCAN+U", "program": "dft", "energy_above_hull_meV_per_atom": 92, "magnetic_order": "ferromagnetic", "kind_of_order_is_decided_in_this_method": false}, "notes_on_the_results": {"notes": ["Of the 3.17 that the ions add to the mean permittivity, 0.34 comes from the vibration at 81 cm⁻¹ (kinetic energy 65% F and 31% In), 0.33 from that at 170 cm⁻¹ (70% F and 29% Cr) and 0.28 from that at 126 cm⁻¹ (76% F and 11% In). The lowest vibration that adds 0.1 or more is at 63 cm⁻¹ (59% F and 29% In), and adds 0.17. The polar vibrations' mean frequency, weighted by what each adds and taken over inverse squares, is 123 cm⁻¹. That leaves out those under 63 cm⁻¹, which together add only 0.06.", "The lowest optical vibration's kinetic energy is 94% F, and the highest one's 79% B and 21% F.", "For comparison, the crystal was relaxed again and calculated wholly in PBEsol, with a U of 2.8 eV on Cr. Its volume there is 3.9% larger. Its gap on the k-mesh is then 2.29 eV. That gives a mean electronic permittivity of 2.53 and a static one of 5.84, with the lowest vibration at 44 cm⁻¹. That relaxation, and any run in PBEsol with phonons or Berry phases, count in this record's times, but not in its values.", "The remaining notes are on the crystal's structure and ground state.", "The lowest calculated mixture of competing phases rests on the fitted energy of Cr, with which that metal's compounds are usually off by 0.1 eV for each of its atoms, and seldom by over 0.3. Alloys and other metal-rich compounds of Cr are left out in r²SCAN+U, and one of them might lower the mixture.", "The magnetic order is undecided, since the lowest states are too close to rank with confidence.", "The gap depends on the order: in r²SCAN+U and on the same k-points, another state, with opposed spins and no net moment, has a gap that is 0.15 eV wider."]}, "run_times": {"this_property": ["r²SCAN+U finite-difference Γ-point phonons with their ground state (9 atoms, 120 k-points, spin-polarised): 5.4 min on 16 vCPUs (AMD EPYC).", "r²SCAN+U single point with Berry-phase polarisation, 55 runs (9 atoms, 180 k-points, spin-polarised): 11 to 21 s each on 16 vCPUs (AMD EPYC), summing to 14 min.", "HSE06 single point (9 atoms, 36 k-points, spin-polarised): 1.9 min on 16 vCPUs (AMD EPYC).", "HSE06 DFPT permittivity and Born charges with their ground state (9 atoms, 36 k-points, further k-points of its own for the field's response, spin-polarised): 4.1 min on 16 vCPUs (AMD EPYC).", "PBEsol+U single point, 4 runs (9 atoms, spin-polarised): from 9 s (36 k-points, light settings) to 14 s (72 k-points) on 4 vCPUs (AMD EPYC), summing to 47 s.", "PBEsol+U single point (9 atoms, 280 k-points, spin-polarised): 17 s on 16 vCPUs (AMD EPYC).", "PBEsol+U search for the lowest filling of the orbitals, 2 runs (9 atoms, 18 k-points, spin-polarised, light settings): 7 to 9 s each on 4 vCPUs (AMD EPYC).", "PBEsol+U relaxation (9 atoms, 72 k-points, spin-polarised, 10 steps): 20 s on 16 vCPUs (AMD EPYC).", "PBEsol+U single point with band energies, 3 runs (9 atoms, 280 k-points, spin-polarised): from 12 s (bands at 74 k-points) to 22 s (bands at 241 k-points) on 16 vCPUs (AMD EPYC), summing to 49 s.", "PBEsol+U DFPT Γ-point phonons, permittivity and Born charges with their ground state (9 atoms, 96 k-points, further k-points of its own for the field's response, spin-polarised): 63 s on 16 vCPUs (AMD EPYC).", "Together these used 7.5 vCPU-hours."]}}